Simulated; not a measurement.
{"formula": "MgRhZn4", "space_group": "Pmma", "property": "Bader charges", "method": {"name": "r²SCAN, with Bader's analysis of the density", "program": "our DFT code", "known_error": "In our tests on over 100 crystals, our DFT code's and VASP's mean charges of an element differed by 0.01 e in the median, and by about 0.3 e at most, in perchlorates, where our DFT code's match a calculation with all the electrons."}, "notes": ["Sites are numbered by element in the order of the structure's list, and are given only where an element's atoms differ by 0.05 e or more.", "A Bader charge is not an oxidation state: in a salt it's usually smaller, and in an alloy it also counts how the atoms share the space.", "Our own script averages the atoms' charges, and gives any maximum of the density on a bond between two like atoms of a non-metal or metalloid to those atoms.", "Electrons between the atoms, as in an electride, count as an atom's unless the density has a maximum there."], "values": {"mean_charges_e": {"Mg": 1.56, "Rh": -0.92, "Zn": -0.16}, "charges_of_unlike_sites_e": {"Zn1": 0.19, "Zn2": -0.26, "Zn3": -0.28}, "mean_basin_volumes_Å3": {"Mg": 6.2, "Rh": 18.8, "Zn": 16.5}}, "structure": {"cell": {"a": 8.582, "b": 2.922, "c": 7.261}, "sites": [["Mg", "2e", 0.25, 0, 0.4503], ["Rh", "2e", 0.25, 0, 0.8209], ["Zn", "2a", 0, 0, 0], ["Zn", "2f", 0.25, 0.5, 0.117], ["Zn", "4j", 0.0295, 0.5, 0.6801]], "relaxed_in": "r²SCAN", "starting_structure": "a calculated one from the Alexandria database"}, "ground_state": {"method": "r²SCAN", "program": "our DFT code", "energy_above_hull_meV_per_atom": 117, "magnetic_order": "none"}, "run_times": {"this_property": ["Our DFT code, r²SCAN single point with Bader charges (12 atoms, 480 k-points): 27 s on 4 vCPUs (AMD EPYC)."]}}